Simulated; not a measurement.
{"formula": "K2MgThTe4", "space_group": "P2/m", "property": "refractive index and optical absorption", "method": {"name": "r²SCAN+rVV10 by independent particles, moved to HSE06's gap, without excitons, local fields, phonons or spin–orbit coupling", "program": "dft", "known_error": "In our tests on 54 crystals with direct gaps over 1.2 eV, it missed the refractive index measured below the gap by 3% on average, while Abbe numbers were about a quarter too high, and absorption near the edge was often only half the measured."}, "notes": ["If p, d or f levels of Te form a band edge, spin–orbit coupling mixes them, which can brighten a weak or forbidden transition, though not one that parity forbids, and can shrink the spread between polarisations.", "The onsets share the error of HSE06's gap. In our tests on 150 semiconductors to which it gave 1 to 4 eV, HSE06 missed the measured gap by 0.3 eV on average, and was up to about 1 eV too narrow in ionic ones.", "The remaining notes are on the crystal's structure and ground state.", "The gap in r²SCAN+rVV10 is typically 20 to 30% too narrow, by our tests.", "With spin–orbit coupling a gap in r²SCAN+rVV10 is usually too narrow, so it needn't be nearer the real one than the gap without."], "caution": "Some of these results are doubtful; see the notes after them.", "structure": {"cell": {"a": 7.689, "b": 4.51, "c": 8.531, "beta": 108.16}, "sites": [["K", "1a", 0, 0, 0], ["K", "1e", 0.5, 0.5, 0], ["Mg", "1f", 0, 0.5, 0.5], ["Th", "1g", 0.5, 0, 0.5], ["Te", "2m", 0.2261, 0, 0.7027], ["Te", "2n", 0.2565, 0.5, 0.2831]], "relaxed_in": "r²SCAN+rVV10", "starting_structure": "a calculated one from the Alexandria database"}, "values": {"refractive_index_at_long_wavelengths": 2.51, "electronic_permittivity": 6.31, "refractive_index_at_589_nm": 2.84, "refractive_index_at_589_nm_by_polarisation": {"perpendicular to the ab plane": 2.61, "along a": 2.94, "along b": 2.95}, "birefringence_at_long_wavelengths": 0.183, "birefringence_at_589_nm": 0.334, "abbe_number": null, "onset_of_direct_absorption_at_1_per_μm_eV": 2.38, "onset_above_band_gap_eV": 0.57, "onset_of_direct_absorption_at_10_per_μm_eV": 2.81, "direct_absorption_at_589_nm_per_μm": 0.44, "efficiency_of_an_ideal_solar_cell_0.5_μm_thick_by_direct_absorption_percent": 14.0}, "ground_state": {"method": "r²SCAN+rVV10", "program": "dft", "energy_above_hull_meV_per_atom": 31, "magnetic_order": "none"}, "notes_on_the_results": {"notes": ["Every transition is moved up by 0.25 eV, which makes the least direct gap 1.81 eV, as in HSE06. That is also its band gap.", "The transition across r²SCAN+rVV10's least direct gap, at Γ, is weak: its Kane energy 2|p|²/m is 0.06 eV, as a mean over polarisations. The first transition at that point whose mean Kane energy is 1 eV or more lies 1.01 eV higher.", "Direct absorption that is under 1 per μm, but can still matter in a thick piece, begins at the least direct gap of 1.81 eV.", "Some polarisation reaches 1 per μm at 2.20 eV, and at 2.73 eV all of them do, a spread of 0.52 eV. The first polarisation lies along b and the last at 5° from c, 90° apart.", "Up to 9 eV, the mean ε₂, smoothed by 0.1 eV, has peaks of 7.4 at 3.9 eV and 9.8 at 5.8 eV.", "Light of 589 nm lies above the direct gap, so the index there is the real part of a complex one, which we haven't tested and which can change fast with the wavelength. The mean index rises by 0.3892 from 656 to 486 nm, for an Abbe number of 4.7, which doesn't count, since the crystal absorbs at or near those wavelengths.", "Sunlight (AM1.5G) offers 19.4 mA/cm² above the band gap of 1.81 eV, of which a film 500 nm thick on a mirror, with no reflection at its front, absorbs 10.2. With only the radiative loss of a perfect absorber with that gap, a film's efficiency would be 14.0%.", "Spin–orbit coupling, which is left out, narrows the least direct gap by 0.21 eV, and may move the onsets by as much. The absorption at 589 nm could then be much stronger."]}, "run_times": {"this_property": ["HSE06 single point with band energies (8 atoms, 45 k-points, bands at 9 k-points): 21 s on 16 vCPUs (Intel Xeon).", "r²SCAN+rVV10 single point with independent-particle optics (8 atoms, 60 k-points, 30-point k-mesh for the optics, 113 bands, k·p interpolation between the k-points): 58 s on 4 vCPUs (Intel Xeon).", "r²SCAN+rVV10 single point with independent-particle optics (8 atoms, 60 k-points, 1 k-point for the optics, 29 empty bands): 27 s on 4 vCPUs (Intel Xeon).", "Together these used 11 vCPU-minutes."]}}